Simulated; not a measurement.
{"formula": "ScGeSe", "space_group": "P4/nmm", "property": "Bader charges", "method": {"name": "r²SCAN, with Bader's analysis of the density", "program": "our DFT code", "known_error": "In our tests on over 100 crystals, our DFT code's and VASP's mean charges of an element differed by 0.01 e in the median, and by about 0.3 e at most, in perchlorates, where our DFT code's match a calculation with all the electrons."}, "notes": ["A Bader charge is not an oxidation state: in a salt it's usually smaller, and in an alloy it also counts how the atoms share the space.", "Our own script averages the atoms' charges, and gives any maximum of the density on a bond between two like atoms of a non-metal or metalloid to those atoms.", "Electrons between the atoms, as in an electride, count as an atom's unless the density has a maximum there."], "values": {"mean_charges_e": {"Sc": 1.69, "Ge": -0.5, "Se": -1.2}, "mean_basin_volumes_Å3": {"Sc": 11.0, "Ge": 21.5, "Se": 26.4}}, "structure": {"origin_choice": 2, "cell": {"a": 3.699, "c": 8.605}, "sites": [["Sc", "2c", 0.25, 0.25, 0.2817], ["Ge", "2a", 0.75, 0.25, 0], ["Se", "2c", 0.25, 0.25, 0.6235]], "relaxed_in": "r²SCAN", "starting_structure": "a calculated one from the Alexandria database"}, "ground_state": {"method": "r²SCAN", "program": "our DFT code", "energy_above_hull_meV_per_atom": 140, "magnetic_order": "none"}, "run_times": {"this_property": ["Our DFT code, r²SCAN single point with Bader charges (6 atoms, 726 k-points): 14 s on 4 vCPUs (AMD EPYC)."]}}